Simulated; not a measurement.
{"formula": "Na2SrThS4", "space_group": "P2/m", "property": "Bader charges", "method": {"name": "r²SCAN+rVV10, with Bader's analysis of the density", "program": "our DFT code", "known_error": "In our tests on over 100 crystals, our DFT code's and VASP's mean charges of an element differed by 0.01 e in the median, and by about 0.3 e at most, in perchlorates, where our DFT code's match a calculation with all the electrons."}, "notes": ["A Bader charge is not an oxidation state: in a salt it's usually smaller, and in an alloy it also counts how the atoms share the space.", "Our own script averages the atoms' charges, and gives any maximum of the density on a bond between two like atoms of a non-metal or metalloid to those atoms.", "The values leave out spin–orbit coupling.", "The remaining notes are on the crystal's structure and ground state.", "The gap in r²SCAN+rVV10 is typically 20 to 30% too narrow, by our tests."], "structure": {"cell": {"a": 6.973, "b": 4.183, "c": 7.245, "beta": 109.84}, "sites": [["Na", "1a", 0, 0, 0], ["Na", "1f", 0, 0.5, 0.5], ["Sr", "1e", 0.5, 0.5, 0], ["Th", "1g", 0.5, 0, 0.5], ["S", "2m", 0.2617, 0, 0.7349], ["S", "2n", 0.2628, 0.5, 0.2692]], "relaxed_in": "r²SCAN+rVV10", "starting_structure": "a calculated one from the Alexandria database"}, "values": {"mean_charges_e": {"Na": 0.87, "Sr": 1.51, "Th": 2.36, "S": -1.4}, "mean_basin_volumes_Å3": {"Na": 9.7, "Sr": 18.2, "Th": 21.0, "S": 35.1}}, "ground_state": {"method": "r²SCAN+rVV10", "program": "our DFT code", "energy_above_hull_meV_per_atom": 26, "magnetic_order": "none"}, "run_times": {"this_property": ["Our DFT code, r²SCAN+rVV10 single point with Bader charges (8 atoms, 200 k-points): 24 s on 4 vCPUs (Intel Xeon)."]}}